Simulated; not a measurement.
{"formula": "Li2ScIrO6", "space_group": "P2_1/c", "property": "orbital make-up of the electronic states", "method": {"name": "r²SCAN, with Löwdin's projections of the states", "program": "our DFT code", "known_error": "In our tests on 61 crystals, our DFT code and VASP agreed within 0.05 eV on a centre and 1 point on a share nine times in ten, but another choice of orbitals often changes a share by 10 to 60% of itself, and typically moves a centre by 0.1 eV, or by 0.3 for an early metal's d and 0.7 for a metal's p."}, "notes": ["Our DFT code projects the states on free atoms' orbitals, made orthogonal by Löwdin's method, and our own script averages over energy, so counts and shares are approximate.", "A shell's centre is the mean energy of the middle 80% of its filled states, over all its element's atoms, and its marks are the means around their 10% and 90% points. Its count includes its share of the bonds, so a formally empty shell has one too.", "What a shell has below the lowest energy that is counted, as in the 2s bands of N, O and F, is left out, so its count can be short.", "Energies are from the Fermi level, and states are counted down to −12 eV. A shell may have gaps between its marks, so its centre is a mean and needn't be a level. Weight in a distant band can pull a mark far out, and the centre too.", "Densities of states are of both spins, and are converged to about 5%, except beside narrow peaks and in dips. Those at the Fermi level are averaged over about 0.1 eV, so beside a steep edge they take in its tail.", "The rest of the states lies in shells that aren't named, such as most elements' outer s, or in no orbital, as between the atoms. Most metals' empty p shells aren't projected on, so their neighbours' counts and shares take in part of that weight.", "The d shell of Sc is wide enough to take in part of the neighbours' states, so its weight in the filled states and at the Fermi level can be too high.", "These states are calculated without spin–orbit coupling, which would split Ir 5d.", "The remaining notes are on the crystal's structure and ground state.", "Without a U, r²SCAN can turn an insulating oxide or halide with moments into a metal.", "The magnetic orders were compared without spin–orbit coupling, which is strong on Ir, and can change which is lowest.", "r²SCAN can give a metal moments that are too large, or that the real one lacks, and can choose the wrong order."], "values": {"filled_shells": {"Sc 3d": {"electrons_per_atom": 1.2, "centre_eV": -3.34, "lower_mark_eV": -6.5, "upper_mark_eV": -1.2}, "Ir 5d": {"electrons_per_atom": 5.8, "centre_eV": -5.75, "lower_mark_eV": -6.9, "upper_mark_eV": -0.9}, "O 2p": {"electrons_per_atom": 4.9, "centre_eV": -2.99, "lower_mark_eV": -6.3, "upper_mark_eV": -1.1}}, "states_at_the_fermi_level_per_eV_per_atom": 0.24, "mean_states_per_eV_per_atom_in_ranges_from_the_fermi_level": {"−1.5 to 0 eV": 0.48, "−0.3 to 0 eV": 0.39, "0 to 0.3 eV": 0.23, "0 to 1.5 eV": 0.27}, "shares_at_the_fermi_level_percent": {"O 2p": 62, "Ir 5d": 33, "Sc 3d": 2, "the rest": 3}, "states_at_the_fermi_level_per_eV_per_atom_of_its_element": {"Sc 3d": 0.039, "Ir 5d": 0.81, "O 2p": 0.25}}, "structure": {"cell": {"a": 5.154, "b": 5.293, "c": 9.072, "beta": 124.32}, "sites": [["Li", "4e", 0.2384, 0.0288, 0.7466], ["Sc", "2a", 0, 0, 0], ["Ir", "2d", 0.5, 0, 0.5], ["O", "4e", 0.1452, 0.0538, 0.2627], ["O", "4e", 0.2475, 0.6661, 0.0594], ["O", "4e", 0.4121, 0.1907, 0.0664]], "relaxed_in": "r²SCAN", "starting_structure": "a calculated one from the Alexandria database"}, "ground_state": {"method": "r²SCAN", "program": "our DFT code", "energy_above_hull_meV_per_atom": 84, "magnetic_order": "antiferromagnetic"}, "notes_on_the_results": {"notes": ["Within 1.5 eV of the Fermi level the density of states, per eV and atom and averaged over about 0.1 eV, is highest (1.17) at −1.25 eV. It stays above half of that from −2.98 to −1.02 eV, which reaches beyond those 1.5 eV. Within 1.5 eV of the Fermi level it is lowest (0.000) at the upper end of that range."]}, "run_times": {"this_property": ["Our DFT code, r²SCAN single point with density of states (40 atoms, 140 k-points, 832-point k-mesh for the density of states, spin-polarised): 7.7 min on 16 vCPUs (Intel Xeon)."]}}